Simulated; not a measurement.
{"formula": "CeS", "space_group": "Fm-3m", "property": "the elastic constants, and the bulk, shear and Young's moduli, in a hybrid", "method": {"name": "small strains in a hybrid, starting from the crystal as relaxed in r²SCANh", "program": "dft", "run_in": "r²SCANh", "as_run": ["There are no reliable elastic constants in r²SCANh. A cell's moments in r²SCAN differ between the two k-meshes, so it can't correct for the coarse k-mesh."], "in_general": "The crystal is strained slightly along each independent direction, in the hybrid that relaxed it and its own magnetic order. Each cell's atoms are relaxed on a coarse k-mesh, and r²SCAN's change of stress on a fine one corrects for that, except in a magnetic or correlated insulator, or where a strain nearly closes r²SCAN's gap. The moduli are Hill's means at 0 K. The DFT code relaxes the crystal and each strained cell's atoms, and gives the stresses. Our own scripts combine them and fit the constants."}, "caution": "Some of these results are doubtful; see the notes after them.", "structure": {"cell": {"a": 5.808}, "sites": [["Ce", "4a", 0, 0, 0], ["S", "4b", 0.5, 0.5, 0.5]], "relaxed_in": "r²SCANh", "starting_structure": "a measured one from the Crystallography Open Database"}, "values": {"bulk_modulus_in_GPa": null, "shear_modulus_in_GPa": null, "Young's_modulus_in_GPa": null}, "notes_on_the_results": {"notes": ["There are no reliable elastic constants in r²SCANh. A cell's moments in r²SCAN differ between the two k-meshes, so it can't correct for the coarse k-mesh.", "A linear fit to the stresses all the same gives, in GPa, C₁₁ = 205, C₁₂ = 31.1, C₄₄ = 26.1 (atoms relaxed under strains of about 2%, averaged over magnetic domains). Hill's mean of those gives a bulk modulus of 89.0 GPa and a shear modulus of 43.3 GPa. These numbers may be far off, and don't count as results."]}, "run_times": {"this_calculation": ["r²SCAN relaxation in a fixed cell for the elastic constants, 5 runs (8 atoms, 12×12×12 k-mesh, spin-polarised): from 1.8 min (1 step) to 8.1 min (3 steps) on 16 vCPUs, summing to 22 min.", "r²SCANh relaxation in a fixed cell for the elastic constants, 5 runs (8 atoms, 75 k-points, spin-polarised): from 2.4 min (1 step) to 13 min (3 steps) on 16 vCPUs, summing to 32 min.", "r²SCAN single point for the elastic constants, 9 runs (8 atoms, spin-polarised): from 30 s (75 k-points) to 13 min (147 k-points) on 4 vCPUs, summing to 34 min.", "r²SCAN single point for the elastic constants, 5 runs (8 atoms, 12×12×12 k-mesh, spin-polarised): 57 s to 5.3 min each on 16 vCPUs, summing to 14 min.", "r²SCANh single point for the elastic constants, 4 runs (8 atoms, 147 k-points, spin-polarised): 2.6 min to 4.5 h each on 16 vCPUs (AMD EPYC), summing to 4.8 h.", "Together these used 98 vCPU-hours."]}}